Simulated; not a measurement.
{"material": "amorphous Ge₁₅Sb₁₂Se₄₇Te₂₆", "family": "infrared chalcogenide glasses", "design": {"base": "Se", "second": "Ge", "second_percent": 15, "third": "Sb", "third_percent": 12, "fourth": "Te", "fourth_percent": 26}, "nominal_atomic_percent": {"Ge": 15.0, "Sb": 12.0, "Se": 47.0, "Te": 26.0}, "method": "One cell of this glass, which learned potentials quenched from the melt and DFT then relaxed. One cell's values scatter about the glass's. The melts were cooled under a load, which was chosen to bring six trial glasses near their measured densities. So fast a quench leaves more disorder than a real glass has, and the composition may really crystallise or unmix. The cells were relaxed in r²SCAN+rVV10 at one k-point, without spin, first by VASP and then more tightly by our DFT code, which moved this cell's atoms by up to 2.29 Å. The density, the neighbours, the spectrum and HSE06's levels are our DFT code's, of the cells as it left them. The moduli, the formation energy and any dielectric constant are VASP's, of the cells as VASP had left them. A cell counts as relaxed if no force is over 0.15 eV/Å. A learned potential proposes how the ions follow a strain or a field, and directions in which it slides are pinned. That can leave one cell's modulus a fifth too high. The moduli are Voigt's averages, an upper bound. Neighbours are counted within 0.4 Å of the sum of their covalent radii but not across four-membered rings, and their means are over the atoms. The mean bond length averages each kind of bond's median. The formation energy is from the elements' crystals and molecules, whose runs had their own cutoff and k-meshes, with no correction. The electrons' responses are plain r²SCAN's. The spectrum is our DFT code's, of independent electrons on a 2×2×2 mesh, with the empty bands raised by HSE06's shift. Tauc's line is fitted where α is 100,000 to 400,000 per cm. The index is at 1550 nm, from that spectrum alone. The index leaves out the defects' absorption, below the Tauc gap or under 0.25 eV in r²SCAN. From that cut up to the foot of the range of Tauc's fit, or to 0.2 eV above the cut if that is higher, ε₂ is capped by a curve of Tauc's form, (1 − cut/E)², which is scaled to meet the spectrum there, so that ε₂ falls to zero with no step. That shape is a choice. The cut, and the share of ε₂ that the cap keeps, are the whole glass's. A nearly gapless cell's index can be a fifth from the others'.", "check_against_measurements": {"summary": "Against measurements on chalcogenide films and glasses, this method's mean error, and its root-mean-square error in a change, were: density 3% low and 4% (32 cases, and 1 with no value); Young's modulus 14% low and 20% (32 cases); index 7% high and 11% (18 cases); dielectric constant κ 4% high and 24% (8 cases, and 2 with no value); Tauc gap 22% low and 29% (27 cases). Over amorphous materials of all sorts, they were 1% high and 2% for 50 bond lengths, and 1% high and 13% for 53 coordination numbers. Between like materials the Tauc gap did no better than predicting no change. There were too few cases to judge dielectric constant κ. No formation energy or thermal conductivity was compared. The check didn't have the cap on the spectrum, or our DFT code's relaxation, spectra and levels, so the errors with those are untested.", "properties": {"density": {"bar": "met", "least_change_taken_as_resolved": "10%"}, "Young's modulus": {"bar": "missed, with an error in a change of 20%, against a bar of 13% and 44% for predicting no change", "least_change_taken_as_resolved": "22%"}, "refractive index": {"bar": "missed, with an error in a change of 11%, against a bar of 3.5% and 22% for predicting no change", "least_change_taken_as_resolved": "13%"}, "mean bond length": {"bar": "missed, with an error in a change of 2.7% among films, against a bar of 2% and 22% for predicting no change", "least_change_taken_as_resolved": "4%"}, "mean coordination number": {"bar": "missed, with an error in a change of 13% (15% among films), against a bar of 10% and 69% for predicting no change", "least_change_taken_as_resolved": "17%"}}, "failed": {"Tauc gap, between like materials": "an error in a change of 29%, against a bar of 9% and 24% for predicting no change"}}, "atoms_in_the_cell": {"Ge": 15, "Sb": 12, "Se": 47, "Te": 26}, "density_g_per_cm3": 4.852, "youngs_modulus_gpa": null, "mean_coordination": 2.44, "mean_bond_length_angstrom": 2.549, "formation_energy_ev_per_atom": -0.09, "refractive_index": 3.105, "tauc_gap_ev": 1.123, "bulk_modulus_gpa": null, "shear_modulus_gpa": null, "electronic_dielectric_constant": 9.357, "hse06_gap_between_levels_at_gamma_ev": 1.289, "failures": [], "structure_from_the_learned_potential": {"cubic_cell_side_angstrom": 14.788, "positions_angstrom": {"Ge": [[0.973, 6.277, 7.511], [9.853, 2.098, 9.522], [6.423, 10.89, 2.024], [5.691, 9.453, 14.086], [4.102, 2.959, 3.407], [5.091, 9.906, 5.179], [11.91, 0.01, 9.769], [13.838, 13.065, 11.412], [0.708, 10.091, 0.693], [12.042, 11.682, 4.56], [11.238, 0.644, 4.276], [14.171, 9.465, 12.154], [6.77, 3.266, 4.717], [8.142, 6.8, 14.397], [5.847, 12.256, 11.798]], "Sb": [[11.015, 5.027, 0.109], [8.557, 12.875, 4.265], [0.32, 13.571, 6.377], [13.067, 7.849, 8.882], [8.065, 9.802, 9.942], [6.33, 0.136, 9.225], [0.327, 2.431, 6.786], [10.562, 9.288, 12.789], [13.891, 7.816, 2.672], [13.659, 2.794, 2.099], [5.374, 6.712, 2.888], [1.566, 10.468, 5.05]], "Se": [[1.641, 8.619, 2.286], [12.646, 0.234, 12.034], [4.336, 10.122, 1.153], [8.156, 11.954, 11.489], [11.325, 2.633, 1.001], [10.194, 11.472, 2.89], [7.12, 9.595, 3.916], [1.487, 4.611, 5.882], [8.112, 3.135, 8.254], [14.413, 5.515, 9.279], [9.175, 0.375, 3.135], [1.382, 13.246, 11.567], [3.041, 7.369, 8.208], [4.626, 2.056, 9.159], [9.556, 14.541, 9.733], [12.017, 2.055, 8.541], [14.746, 9.686, 9.88], [6.45, 13.13, 2.626], [11.273, 13.729, 5.932], [6.213, 2.062, 2.757], [13.177, 9.901, 1.257], [8.993, 7.292, 12.231], [13.888, 5.811, 0.941], [14.316, 7.922, 6.574], [4.81, 12.853, 9.717], [10.624, 9.979, 10.27], [0.297, 14.307, 0.255], [3.726, 11.55, 4.132], [8.376, 4.523, 0.099], [6.317, 14.665, 6.6], [4.809, 10.111, 12.004], [9.886, 3.078, 11.697], [5.777, 7.084, 14.213], [3.597, 4.913, 2.18], [1.304, 8.98, 13.438], [13.255, 0.406, 3.122], [0.374, 12.555, 3.983], [4.62, 3.491, 5.696], [13.063, 12.835, 9.158], [7.716, 10.52, 0.013], [8.826, 6.907, 8.645], [5.454, 10.733, 7.353], [10.74, 2.956, 4.775], [1.668, 11.67, 7.422], [10.597, 8.27, 5.394], [13.145, 11.462, 13.014], [12.627, 7.721, 12.505]], "Te": [[3.614, 4.948, 11.103], [2.673, 7.489, 10.726], [0.782, 5.363, 13.717], [3.855, 7.587, 5.123], [10.503, 6.184, 6.881], [3.95, 1.49, 11.583], [0.74, 2.44, 9.6], [10.972, 6.346, 2.701], [1.889, 14.66, 9.49], [2.224, 1.184, 3.083], [11.255, 10.221, 6.932], [7.651, 5.637, 4.262], [6.292, 5.37, 10.592], [8.121, 10.86, 7.33], [12.148, 4.262, 11.807], [9.432, 8.283, 1.383], [6.302, 6.552, 8.056], [2.026, 12.394, 0.581], [12.995, 4.128, 4.617], [2.069, 1.32, 0.048], [2.508, 0.682, 6.077], [8.278, 1.527, 6.232], [14.431, 2.949, 13.209], [5.836, 2.791, 13.133], [5.418, 13.612, 13.985], [7.479, 0.57, 13.638]]}}, "structure_relaxed_by_dft": {"cubic_cell_side_angstrom": 14.856, "positions_angstrom": {"Ge": [[0.656, 5.718, 7.282], [9.83, 2.27, 9.542], [6.63, 10.89, 2.278], [6.017, 9.492, 14.392], [3.945, 2.952, 3.255], [5.247, 9.968, 5.419], [11.906, 0.058, 9.91], [14.02, 13.044, 11.264], [1.029, 9.865, 0.364], [12.177, 12.213, 5.186], [11.093, 0.711, 4.446], [14.485, 9.355, 11.978], [6.568, 3.207, 4.688], [8.518, 6.912, 14.682], [6.072, 12.399, 12.2]], "Sb": [[11.548, 5.033, 0.359], [8.651, 12.916, 4.611], [0.071, 13.324, 5.772], [13.134, 7.867, 8.693], [8.289, 10.047, 10.266], [6.391, 0.404, 9.738], [0.254, 1.938, 6.452], [10.919, 9.387, 12.943], [14.397, 7.553, 2.498], [13.827, 2.68, 2.5], [5.239, 6.839, 3.126], [1.578, 10.229, 4.721]], "Se": [[2.043, 8.402, 1.93], [12.758, 0.005, 12.128], [4.577, 10.22, 1.284], [8.384, 12.191, 11.841], [11.621, 2.592, 1.189], [10.537, 11.538, 3.46], [7.247, 9.5, 4.133], [1.038, 4.265, 5.399], [8.153, 3.348, 8.184], [14.029, 5.255, 9.034], [9.135, 0.209, 3.221], [1.494, 13.366, 11.255], [2.789, 5.449, 8.236], [4.826, 2.473, 9.856], [9.523, 14.786, 9.856], [12.125, 2.225, 8.898], [0.093, 9.565, 9.707], [6.543, 13.082, 2.954], [10.969, 14.128, 6.349], [6.091, 2.057, 2.676], [13.602, 9.557, 1.007], [8.969, 7.704, 12.479], [14.601, 5.343, 1.084], [14.58, 7.749, 6.482], [4.851, 13.272, 10.34], [10.871, 10.135, 10.455], [0.162, 13.931, 14.843], [3.809, 11.484, 4.298], [8.892, 4.634, 0.132], [6.092, 0.091, 7.07], [5.111, 10.204, 12.326], [9.547, 3.357, 11.641], [6.138, 7.12, 14.649], [3.506, 5.057, 2.241], [1.616, 8.832, 13.127], [13.15, 0.249, 3.372], [0.467, 12.22, 3.462], [4.389, 3.381, 5.587], [13.048, 13.018, 9.059], [7.984, 10.621, 0.285], [8.884, 6.833, 8.848], [5.703, 11.105, 7.476], [10.503, 2.993, 4.739], [1.122, 11.368, 7.064], [10.554, 8.604, 5.596], [13.528, 11.357, 12.898], [12.884, 7.67, 12.534]], "Te": [[4.709, 6.229, 11.262], [2.04, 6.147, 10.593], [0.562, 5.098, 13.324], [4.029, 7.614, 5.656], [10.588, 6.479, 6.989], [3.5, 1.98, 11.969], [0.798, 2.089, 9.231], [11.284, 6.38, 2.858], [1.839, 14.352, 8.897], [2.162, 1.047, 2.808], [11.589, 10.361, 7.191], [7.566, 5.523, 4.125], [5.333, 8.221, 9.438], [8.307, 11.137, 7.645], [11.306, 5.181, 11.452], [9.793, 8.375, 1.583], [6.625, 6.93, 7.382], [2.172, 12.252, 0.242], [12.848, 4.01, 4.96], [1.295, 1.326, 14.795], [2.483, 0.255, 5.763], [8.048, 1.557, 6.346], [13.473, 3.525, 12.38], [5.259, 2.954, 13.814], [5.61, 13.756, 14.351], [7.172, 0.985, 13.513]]}}, "structure_as_vasp_had_left_it": {"cubic_cell_side_angstrom": 14.878, "positions_angstrom": {"Ge": [[0.726, 6.237, 7.36], [9.853, 2.121, 9.563], [6.571, 10.855, 2.066], [5.836, 9.336, 14.232], [4.04, 3.037, 3.36], [5.258, 9.97, 5.276], [11.931, 0.01, 9.836], [13.986, 13.158, 11.366], [0.784, 10.058, 0.589], [12.213, 12.214, 5.029], [11.159, 0.73, 4.488], [14.38, 9.504, 12.126], [6.661, 3.258, 4.815], [8.439, 6.834, 14.54], [5.813, 12.138, 11.975]], "Sb": [[11.472, 5.047, 0.317], [8.627, 12.894, 4.42], [0.187, 13.586, 6.033], [13.046, 7.988, 8.754], [8.155, 9.841, 10.064], [6.406, 14.775, 9.477], [0.331, 2.374, 6.703], [10.781, 9.477, 12.934], [14.128, 7.747, 2.647], [13.846, 2.687, 2.401], [5.471, 6.805, 2.972], [1.682, 10.484, 4.914]], "Se": [[1.783, 8.644, 2.19], [12.708, 0.147, 12.084], [4.491, 10.04, 1.215], [8.133, 12.0, 11.599], [11.577, 2.607, 1.167], [10.551, 11.597, 3.267], [7.284, 9.597, 3.989], [1.264, 4.632, 5.646], [8.124, 3.209, 8.31], [14.122, 5.446, 8.992], [9.161, 0.327, 3.269], [1.425, 13.518, 11.388], [2.765, 7.158, 8.242], [4.957, 2.037, 9.692], [9.566, 14.643, 9.808], [12.082, 2.126, 8.721], [0.015, 9.671, 9.839], [6.712, 13.11, 2.55], [10.974, 14.061, 6.288], [6.171, 2.094, 2.812], [13.357, 9.765, 1.153], [9.179, 7.492, 12.38], [14.567, 5.527, 1.238], [14.331, 8.04, 6.454], [4.671, 12.93, 10.032], [10.713, 10.112, 10.393], [0.202, 14.185, 0.105], [3.913, 11.599, 4.191], [8.846, 4.576, 0.107], [6.219, 14.769, 6.786], [4.93, 9.922, 12.131], [9.775, 3.119, 11.746], [6.044, 6.949, 14.343], [3.67, 5.047, 2.168], [1.448, 9.034, 13.39], [13.222, 0.311, 3.412], [0.57, 12.499, 3.697], [4.476, 3.539, 5.684], [13.098, 12.954, 9.139], [7.833, 10.474, 0.019], [9.0, 6.701, 8.669], [5.608, 10.907, 7.431], [10.655, 3.05, 4.772], [1.417, 11.708, 7.28], [10.622, 8.711, 5.431], [13.396, 11.516, 12.997], [12.78, 7.826, 12.604]], "Te": [[4.008, 5.091, 11.239], [2.237, 7.14, 10.737], [0.508, 5.472, 13.586], [3.97, 7.656, 5.227], [10.697, 6.543, 6.776], [3.798, 1.478, 11.9], [0.956, 2.553, 9.46], [11.14, 6.449, 2.795], [1.732, 14.715, 9.116], [2.195, 1.199, 2.942], [11.467, 10.469, 7.131], [7.711, 5.559, 4.322], [6.26, 6.522, 10.67], [8.223, 11.041, 7.513], [11.712, 4.723, 11.629], [9.607, 8.369, 1.443], [6.521, 6.462, 7.855], [2.061, 12.364, 0.434], [12.97, 4.128, 4.828], [1.635, 1.374, 14.87], [2.467, 0.56, 5.967], [8.153, 1.522, 6.363], [13.999, 3.338, 12.734], [5.587, 2.632, 13.601], [5.369, 13.487, 14.15], [7.326, 0.45, 13.66]]}}, "notes_on_the_results": {"why_null": "Values of youngs_modulus_gpa, bulk_modulus_gpa and shear_modulus_gpa that aren't known to be sound are left out."}, "run_times": ["melt and quench on a learned NEP in LAMMPS, and an anneal on PET-MAD-S 1.6, 6 runs (100 atoms): 1,100 to 1,349 s each on 4 vCPUs (AMD EPYC).", "r²SCAN+rVV10 relaxation in our DFT code, 6 runs (100 atoms): 124 to 356 s each on 8 vCPUs (AMD EPYC, Intel Xeon).", "r²SCAN optical spectrum and HSE06 levels in our DFT code, 6 runs (100 atoms): 124 to 356 s each on 16 vCPUs (AMD EPYC, Intel Xeon)."]}